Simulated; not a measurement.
{"formula": "TlCu2OsCl8", "space_group": "P-1", "property": "orbital make-up of the electronic states", "method": {"name": "r²SCAN+U+rVV10 (U = 3 eV on Cu), with Löwdin's projections of the states", "program": "our DFT code", "known_error": "In our tests on eleven compounds of Cr to Ni, VASP's U, which acts on other orbitals than our DFT code's, gave the d states 1 to 9 points more of the valence edge, in one made the lowest empty state another band's, and moved the d states' centre up by up to 0.4 eV and the anion's p down by up to 0.6 in the five where those were compared, while another choice of orbitals often changes a share by 10 to 60% of itself."}, "notes": ["Our DFT code projects the states on free atoms' orbitals, made orthogonal by Löwdin's method, and our own script averages over energy, so counts and shares are approximate.", "A shell's centre is the mean energy of the middle 80% of its filled states, over all its element's atoms, and its marks are the means around their 10% and 90% points. Its count includes its share of the bonds, so a formally empty shell has one too.", "Energies are from the Fermi level, and states are counted down to −12 eV, or −17 for Tl 6s, Tl 6p and Cl 3p. A shell may have gaps between its marks, so its centre is a mean and needn't be a level. Weight in a distant band can pull a mark far out, and the centre too.", "The U lowers the filled states of the shell that it acts on and raises the empty ones, so these figures depend on its size.", "Densities of states are of both spins, and are converged to about 5%, except beside narrow peaks and in dips. Those at the Fermi level are averaged over about 0.1 eV, so beside a steep edge they take in its tail.", "The rest of the states lies in shells that aren't named, such as most elements' outer s, or in no orbital, as between the atoms. Most metals' empty p shells aren't projected on, so their neighbours' counts and shares take in part of that weight.", "These states are calculated without spin–orbit coupling, which would split Os 5d and Tl 6p.", "The remaining notes are on the crystal's structure and ground state.", "The magnetic orders were compared without spin–orbit coupling, which is strong on Os, and can change which is lowest.", "r²SCAN+U+rVV10 can choose the wrong magnetic order, or give one to a crystal that really has none."], "caution": "The crystal's structure or ground state is in some doubt; see the notes after the results.", "structure": {"cell": {"a": 5.922, "b": 6.466, "c": 8.047, "alpha": 72.69, "beta": 80.7, "gamma": 85.3}, "sites": [["Tl", "1a", 0, 0, 0], ["Cu", "2i", 0.4741, 0.5241, 0.8115], ["Os", "1g", 0, 0.5, 0.5], ["Cl", "2i", 0.076, 0.5149, 0.7747], ["Cl", "2i", 0.1642, 0.8291, 0.3698], ["Cl", "2i", 0.3501, 0.3135, 0.4619], ["Cl", "2i", 0.5101, 0.7729, 0.9579]], "relaxed_in": "r²SCAN+U+rVV10 (U = 3 eV on Cu)", "starting_structure": "a calculated one from the Alexandria database"}, "values": {"filled_shells": {"Tl 6s": {"electrons_per_atom": 2.0, "centre_eV": -4.05, "lower_mark_eV": -6.0, "upper_mark_eV": -1.5}, "Tl 6p": {"electrons_per_atom": 0.7, "centre_eV": null, "lower_mark_eV": null, "upper_mark_eV": -1.6}, "Cu 3d": {"electrons_per_atom": 9.7, "centre_eV": -2.56, "lower_mark_eV": -4.4, "upper_mark_eV": -1.1}, "Os 5d": {"electrons_per_atom": 6.0, "centre_eV": -3.87, "lower_mark_eV": -6.1, "upper_mark_eV": -0.7}, "Cl 3p": {"electrons_per_atom": 5.4, "centre_eV": -3.57, "lower_mark_eV": -5.8, "upper_mark_eV": -1.4}}, "states_at_the_fermi_level_per_eV_per_atom": 0.18, "mean_states_per_eV_per_atom_in_ranges_from_the_fermi_level": {"−1.5 to 0 eV": 0.59, "−0.3 to 0 eV": 0.15, "0 to 0.3 eV": 0.28, "0 to 1.5 eV": 0.17}, "shares_at_the_fermi_level_percent": {"Cu 3d": 46, "Cl 3p": 38, "Os 5d": 13, "the rest": 3}, "states_at_the_fermi_level_per_eV_per_atom_of_its_element": {"Tl 6s": 0.005, "Tl 6p": 0.007, "Cu 3d": 0.49, "Os 5d": 0.28, "Cl 3p": 0.1}}, "ground_state": {"method": "r²SCAN+U+rVV10", "program": "our DFT code", "energy_above_hull_meV_per_atom": 40, "magnetic_order": "antiferromagnetic"}, "notes_on_the_results": {"notes": ["Part of Tl 6p lies far down, among the s bands, which pull its lower mark down to −16.0 eV, and can pull its centre too, which comes out at −6.40 eV, so neither is given as a value.", "Within 1.5 eV of the Fermi level the density of states, per eV and atom and averaged over about 0.1 eV, is highest (1.40) at −1.45 eV. Within 1.5 eV of the Fermi level it is lowest (0.000) at +1.30 eV.", "The remaining notes are on the crystal's structure and ground state.", "The electrons with a U may settle in several states, and this is the lowest that a search found in this cell.", "The crystal comes out as a metal with its U, which suits insulators: a U favours moments, and an order of charges or orbitals that would open a gap can be missed.", "Spin–orbit coupling takes the ground state's density of states at the Fermi level from 0.18 to 0.22 per eV per atom."]}, "run_times": {"this_property": ["Our DFT code, r²SCAN+U+rVV10 single point with density of states (24 atoms, 90 k-points, 594-point k-mesh for the density of states, spin-polarised): 6.7 min on 16 vCPUs (Intel Xeon)."]}}